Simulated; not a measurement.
{"material": "amorphous Zn₅₇Mg₁₇Ga₁₆In₁₀ oxide", "family": "amorphous oxide semiconductors", "design": {"base": "Zn", "second": "Mg", "second_percent": 17, "third": "Ga", "third_percent": 16, "fourth": "In", "fourth_percent": 10}, "nominal_atomic_percent": {"Ga": 7.51, "In": 4.69, "Mg": 7.98, "O": 53.05, "Zn": 26.76}, "method": "One cell of this glass, which learned potentials quenched from the melt and DFT then relaxed. One cell's values scatter about the glass's. Springs kept the hot anions from pairing. So fast a quench leaves more disorder than a real glass has, and the composition may really crystallise or unmix. VASP then calculated the cells in r²SCAN+rVV10 at one k-point, without spin. A cell counts as relaxed if no force is over 0.15 eV/Å. A learned potential proposes how the ions follow a strain or a field, and directions in which it slides are pinned. That can leave one cell's modulus a fifth too high. The moduli are Voigt's averages, an upper bound. Neighbours are counted within 1.32 times the cation's usual distance to its three nearest anions, and their means are over the cations. The mean bond length averages each kind of bond's median. The formation energy is from the elements' crystals and molecules, whose runs had their own cutoff and k-meshes, with no correction. The electrons' responses are plain r²SCAN's. ε∞ is from our DFT code, by perturbation theory on a 3×3×3 mesh, with the cells as VASP had relaxed them. The ions' part of κ is VASP's, with Born charges from a finite field at one k-point. The spectrum is VASP's, of independent electrons on a 3×3×3 mesh, with the empty bands raised by HSE06's shift. Tauc's line is fitted where α is 30,000 to 200,000 per cm, and no gap is given where it ends well below the cells' lowest transitions. The index is at 633 nm, from our DFT code's ε∞, with that spectrum's dispersion.", "check_against_measurements": {"summary": "Against measurements on dense films and bulk glasses of oxides and oxynitrides, this method's mean error, and its root-mean-square error in a change, were: density 1% low and 5% (45 cases); Young's modulus 18% low and 21% (29 cases); index 1% high and 3% (34 cases); dielectric constant κ 3% low and 37% (76 cases); Tauc gap 13% low and 23% (31 cases, and 1 with no value). Over amorphous materials of all sorts, they were 1% high and 2% for 50 bond lengths, and 1% high and 13% for 53 coordination numbers. No formation energy or thermal conductivity was compared. Those cases had ε∞ from VASP's finite field at one k-point, so the index and κ with our DFT code's ε∞ haven't been compared with measurements.", "properties": {"density": {"bar": "met", "least_change_taken_as_resolved": "12%"}, "Young's modulus": {"bar": "missed, with an error in a change of 21% (23% among films), against a bar of 11% and 64% for predicting no change", "least_change_taken_as_resolved": "26%"}, "refractive index": {"bar": "missed, with an error in a change of 4.1% among films, against a bar of 3.5% and 19% for predicting no change", "least_change_taken_as_resolved": "7%"}, "dielectric constant κ": {"bar": "missed, with an error in a change of 37% (45% among films), against a bar of 15% and 90% for predicting no change", "least_change_taken_as_resolved": "57%"}, "mean bond length": {"bar": "missed, with an error in a change of 2.7% among films, against a bar of 2% and 22% for predicting no change", "least_change_taken_as_resolved": "4%"}, "mean coordination number": {"bar": "missed, with an error in a change of 13% (15% among films), against a bar of 10% and 69% for predicting no change", "least_change_taken_as_resolved": "17%"}}}, "atoms_in_the_cell": {"Ga": 8, "In": 4, "Mg": 8, "O": 52, "Zn": 26}, "density_g_per_cm3": 5.298, "youngs_modulus_gpa": 102.386, "mean_coordination": 4.457, "mean_bond_length_angstrom": 1.993, "formation_energy_ev_per_atom": -1.884, "static_dielectric_constant": 13.009, "refractive_index": 2.018, "bulk_modulus_gpa": 100.443, "shear_modulus_gpa": 38.488, "electronic_dielectric_constant": 3.897, "hse06_gap_between_levels_at_gamma_ev": 2.873, "failures": [], "structure_from_the_learned_potential": {"cubic_cell_side_angstrom": 10.571, "positions_angstrom": {"Ga": [[8.709, 9.059, 2.292], [10.096, 9.31, 10.043], [8.112, 6.076, 3.058], [7.938, 5.419, 7.848], [0.967, 10.332, 2.451], [2.791, 2.899, 8.48], [2.203, 5.068, 4.059], [4.536, 8.108, 6.466]], "In": [[4.606, 8.254, 0.547], [9.652, 2.099, 3.009], [1.491, 1.945, 5.433], [4.403, 0.627, 2.563]], "Mg": [[7.914, 7.729, 5.584], [5.852, 2.986, 7.347], [5.407, 5.363, 5.738], [0.068, 7.486, 4.189], [5.889, 5.363, 9.644], [8.104, 7.131, 10.446], [4.361, 3.106, 4.086], [10.287, 7.464, 7.788]], "O": [[8.338, 0.318, 2.481], [1.802, 1.6, 9.35], [8.378, 9.087, 0.46], [5.894, 7.288, 5.559], [0.795, 3.847, 4.452], [3.417, 5.278, 5.44], [2.489, 0.28, 6.787], [6.532, 5.203, 3.462], [5.803, 2.262, 2.925], [10.146, 7.443, 9.934], [6.075, 7.146, 10.296], [0.346, 0.601, 4.034], [2.74, 9.805, 2.466], [4.573, 7.263, 2.505], [9.581, 0.399, 9.324], [3.304, 8.66, 5.124], [6.822, 1.788, 10.535], [0.816, 9.111, 8.406], [0.103, 8.423, 5.868], [7.637, 7.963, 3.327], [5.601, 3.421, 5.509], [5.174, 9.768, 7.074], [3.647, 9.66, 9.752], [1.692, 3.275, 7.089], [9.069, 6.315, 1.533], [3.288, 4.655, 8.882], [5.561, 9.875, 1.434], [6.127, 4.943, 7.678], [8.396, 7.11, 7.382], [5.485, 10.212, 4.199], [3.255, 1.568, 4.339], [10.461, 8.744, 2.714], [9.781, 3.14, 9.585], [8.039, 9.766, 5.545], [10.357, 1.218, 6.546], [1.546, 6.619, 3.323], [0.734, 1.869, 1.77], [3.493, 1.837, 1.015], [0.595, 5.753, 7.278], [8.606, 3.602, 2.025], [3.185, 7.49, 7.569], [5.412, 4.246, 0.604], [7.276, 1.642, 7.552], [3.341, 4.253, 2.823], [2.57, 7.248, 0.299], [8.284, 2.126, 4.605], [0.786, 10.137, 0.58], [7.978, 5.263, 9.688], [8.96, 4.146, 6.901], [4.477, 2.106, 8.489], [0.975, 4.759, 0.793], [9.154, 6.25, 4.601]], "Zn": [[6.912, 10.46, 6.887], [3.915, 0.008, 5.355], [2.564, 0.328, 0.172], [2.107, 3.255, 1.63], [1.856, 8.914, 6.487], [9.929, 10.185, 5.476], [6.989, 3.43, 4.144], [2.922, 8.009, 3.281], [9.404, 4.522, 0.428], [0.078, 4.014, 8.108], [6.844, 3.127, 1.459], [7.155, 0.069, 0.742], [3.937, 0.191, 8.204], [2.549, 5.584, 7.162], [0.494, 6.766, 1.152], [8.27, 1.872, 9.241], [10.215, 4.975, 5.619], [8.762, 2.269, 6.468], [2.401, 5.442, 10.308], [5.735, 8.333, 3.652], [7.207, 0.486, 4.094], [4.929, 2.436, 10.434], [0.144, 1.673, 10.496], [2.346, 8.25, 9.234], [0.714, 0.496, 8.073], [4.941, 5.37, 2.152]]}}, "structure_relaxed_by_dft": {"cubic_cell_side_angstrom": 10.547, "positions_angstrom": {"Ga": [[8.686, 9.033, 2.286], [10.052, 9.282, 10.011], [8.101, 6.02, 3.034], [7.914, 5.409, 7.828], [0.959, 10.312, 2.443], [2.782, 2.89, 8.465], [2.175, 5.032, 4.027], [4.528, 8.077, 6.457]], "In": [[4.591, 8.25, 0.561], [9.681, 2.171, 3.05], [1.501, 1.914, 5.43], [4.403, 0.624, 2.561]], "Mg": [[7.888, 7.704, 5.551], [5.831, 2.979, 7.328], [5.374, 5.348, 5.719], [0.054, 7.46, 4.174], [5.865, 5.359, 9.616], [8.083, 7.114, 10.415], [4.356, 3.092, 4.053], [10.255, 7.455, 7.751]], "O": [[8.36, 0.335, 2.467], [1.79, 1.6, 9.344], [8.345, 9.06, 0.449], [5.885, 7.255, 5.539], [0.753, 3.791, 4.412], [3.388, 5.272, 5.411], [2.496, 0.292, 6.771], [6.499, 5.183, 3.458], [5.804, 2.249, 2.913], [10.112, 7.413, 9.88], [6.055, 7.137, 10.284], [0.356, 0.594, 4.036], [2.744, 9.781, 2.435], [4.557, 7.252, 2.499], [9.536, 0.401, 9.29], [3.296, 8.639, 5.112], [6.817, 1.813, 10.521], [0.816, 9.09, 8.366], [0.101, 8.391, 5.847], [7.624, 7.927, 3.327], [5.564, 3.408, 5.496], [5.168, 9.736, 7.064], [3.637, 9.62, 9.732], [1.695, 3.276, 7.055], [9.063, 6.329, 1.517], [3.278, 4.646, 8.871], [5.563, 9.865, 1.425], [6.093, 4.936, 7.656], [8.364, 7.108, 7.358], [5.481, 10.192, 4.189], [3.25, 1.562, 4.314], [10.452, 8.701, 2.69], [9.763, 3.14, 9.571], [8.019, 9.736, 5.523], [10.343, 1.21, 6.54], [1.522, 6.592, 3.299], [0.735, 1.859, 1.774], [3.487, 1.822, 1.014], [0.582, 5.741, 7.261], [8.6, 3.657, 2.064], [3.174, 7.458, 7.565], [5.396, 4.243, 0.596], [7.241, 1.639, 7.536], [3.335, 4.237, 2.801], [2.535, 7.246, 0.33], [8.278, 2.128, 4.599], [0.769, 10.112, 0.567], [7.95, 5.247, 9.672], [8.933, 4.124, 6.894], [4.471, 2.096, 8.468], [0.974, 4.745, 0.803], [9.131, 6.214, 4.59]], "Zn": [[6.912, 10.42, 6.883], [3.926, 0.013, 5.349], [2.558, 0.309, 0.182], [2.115, 3.238, 1.594], [1.853, 8.89, 6.479], [9.904, 10.157, 5.463], [6.975, 3.421, 4.152], [2.904, 7.986, 3.274], [9.413, 4.544, 0.43], [0.083, 4.004, 8.097], [6.847, 3.152, 1.464], [7.163, 0.094, 0.741], [3.947, 0.187, 8.2], [2.536, 5.562, 7.146], [0.52, 6.791, 1.184], [8.245, 1.893, 9.21], [10.189, 4.952, 5.611], [8.746, 2.246, 6.465], [2.405, 5.436, 10.304], [5.726, 8.308, 3.656], [7.204, 0.493, 4.063], [4.919, 2.433, 10.413], [0.127, 1.663, 10.488], [2.321, 8.22, 9.219], [0.712, 0.5, 8.07], [4.92, 5.368, 2.135]]}}, "run_times": ["r²SCAN response to a field in our DFT code, 4 runs (98 to 100 atoms): 25 to 36 s each on one H100."]}